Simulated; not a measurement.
{"formula": "Ca2MoO4", "space_group": "Pbca", "property": "dielectric response", "method": {"name": "r²SCAN+U (U = 2.7 eV on Mo) finite displacements for the vibrations and the Born charges, by forces and Berry phases, and HSE06 perturbation theory for the electronic permittivity, at 0 K, in its magnetic order", "program": "dft", "known_error": "In our tests of this method on magnetic insulators in which HSE06 gave a value, most of them with a U, the electronic permittivity was typically 5% from the measured one (12 crystals, whose mean errors reached 10%), and the static one typically 7% (15, many measured at room temperature, whose mean errors reached 21%), but no tested crystal had a moment on a 4d or 5d metal."}, "notes": ["Perturbation theory here doesn't take r²SCAN with spin, so the electronic permittivity is HSE06's, on the same structure.", "The indices and the reflectance, at normal incidence, hold well below the gap and above the vibrations, and the polarisability is by Clausius and Mossotti's relation. A single permittivity is a mean over directions, and the single index and the reflectance follow from the mean electronic permittivity. The principal indices are listed lowest first, and the birefringence is their spread.", "Tensors have x along a and y in the plane of a and b, and a Born tensor is that of the atom at its site's listed position, with a row for each direction of the field. An element's sites are numbered in the structure's order.", "The listed frequencies are harmonic, at Γ and transverse, with each degenerate set given once. Stability away from Γ wasn't calculated.", "The remaining notes are on the crystal's structure and ground state.", "The gap in r²SCAN+U may be too narrow, but a U on Mo or W can also open a gap in a crystal that is really a metal.", "r²SCAN+U can choose the wrong magnetic order, or give one to a crystal that really has none."], "structure": {"cell": {"a": 5.575, "b": 5.692, "c": 11.647}, "sites": [["Ca", "8c", 0.0089, 0.0553, 0.35], ["Mo", "4a", 0, 0, 0], ["O", "8c", 0.0875, 0.0356, 0.8334], ["O", "8c", 0.1971, 0.2103, 0.5333]], "relaxed_in": "r²SCAN+U (U = 2.7 eV on Mo)", "starting_structure": "a calculated one from the Alexandria database"}, "values": {"static_permittivity": 15.4, "electronic_permittivity": 4.5, "ionic_permittivity": 11.0, "refractive_index": 2.12, "principal_refractive_indices": [2.04, 2.14, 2.18], "birefringence": 0.139, "reflectance_below_the_gap": 0.129, "electronic_polarisability_Å3_per_formula_unit": 11.9, "static_permittivity_tensor": [[15.1, 0, 0], [0, 18.0, 0], [0, 0, 13.2]], "electronic_permittivity_tensor": [[4.58, 0, 0], [0, 4.75, 0], [0, 0, 4.16]], "born_charges_e": [{"site": "Ca", "mean": 2.46, "tensor": [[2.38, -0.05, -0.06], [0.17, 2.37, 0.04], [0.22, 0.17, 2.62]]}, {"site": "Mo", "mean": 5.05, "tensor": [[4.83, 1.25, 0.07], [0.49, 5.51, 0.2], [-0.47, -0.11, 4.81]]}, {"site": "O1", "mean": -2.43, "tensor": [[-1.89, -0.11, 0.35], [-0.04, -1.81, 0.01], [0.22, 0.06, -3.6]]}, {"site": "O2", "mean": -2.55, "tensor": [[-2.91, 1.52, -0.1], [1.42, -3.32, 0.27], [-0.03, 0.13, -1.42]]}], "infrared_active_frequencies_cm-1": [82, 137, 146, 163, 183, 189, 202, 209, 217, 235, 235, 241, 267, 268, 276, 288, 312, 326, 334, 339, 350, 377, 379, 392, 412, 429, 437, 489, 506, 512, 520, 533, 643], "permittivity_that_each_adds": [0.08, 0.07, 0.49, 0.0, 0.42, 0.2, 0.0, 0.32, 0.27, 0.46, 0.29, 0.81, 0.24, 1.21, 0.35, 0.04, 0.36, 0.03, 0.4, 0.6, 0.0, 0.34, 0.74, 0.72, 0.01, 0.26, 0.0, 0.78, 0.21, 0.77, 0.13, 0.33, 0.01], "other_optical_frequencies_cm-1": [87, 132, 134, 136, 166, 175, 181, 187, 192, 209, 218, 224, 227, 227, 240, 244, 248, 248, 256, 260, 261, 286, 293, 297, 309, 325, 327, 329, 332, 345, 381, 389, 393, 394, 397, 417, 417, 422, 491, 524, 542, 556, 596, 615, 648, 697, 740, 740], "highest_polar_longitudinal_frequency_cm-1": 720}, "ground_state": {"method": "r²SCAN+U", "program": "dft", "energy_above_hull_meV_per_atom": 22, "magnetic_order": "antiferromagnetic"}, "notes_on_the_results": {"notes": ["Of the 11.0 that the ions add to the mean permittivity, 1.21 comes from the vibration at 268 cm⁻¹ (kinetic energy 64% Ca and 35% O). The lowest vibration that adds 0.1 or more is at 146 cm⁻¹ (69% Mo and 28% O), and adds 0.49. The polar vibrations' mean frequency, weighted by what each adds and taken over inverse squares, is 273 cm⁻¹. That leaves out those under 137 cm⁻¹, which together add only 0.08.", "The lowest optical vibration's kinetic energy is 53% Mo, 24% O and 23% Ca, and the highest one's 100% O.", "The structure's symmetry forbids piezoelectricity.", "For comparison, the crystal was relaxed again and calculated wholly in PBEsol, with a U of 4.38 eV on Mo. Its volume there is 1.4% smaller. Its gap on the k-mesh is then 1.56 eV. That gives a mean electronic permittivity of 4.84 and a static one of 15.8, with the lowest vibration at 80 cm⁻¹. That relaxation, and any run in PBEsol with phonons or Berry phases, count in this record's times, but not in its values."]}, "run_times": {"this_property": ["r²SCAN+U finite-difference Γ-point phonons with their ground state (28 atoms, 48 k-points, spin-polarised): 28 min on 16 vCPUs (Intel Xeon).", "r²SCAN+U single point with Berry-phase polarisation, 22 runs (28 atoms, 90 k-points, spin-polarised): 14 to 95 s each on 16 vCPUs, summing to 24 min.", "HSE06 single point (28 atoms, 18 k-points, spin-polarised): 5.3 min on 16 vCPUs (Intel Xeon).", "HSE06 DFPT permittivity and Born charges with their ground state (28 atoms, 18 k-points, further k-points of its own for the field's response, spin-polarised): 10 min on 32 vCPUs (Intel Xeon).", "PBEsol+U single point, 2 runs (28 atoms, 24 k-points, spin-polarised): 28 to 34 s each on 4 vCPUs (AMD EPYC).", "PBEsol+U single point (28 atoms, 100 k-points, spin-polarised): 29 s on 16 vCPUs (AMD EPYC).", "PBEsol+U search for the lowest filling of the orbitals (28 atoms, 8 k-points, spin-polarised, light settings): 1.7 min on 4 vCPUs (AMD EPYC).", "PBEsol+U relaxation (28 atoms, 24 k-points, spin-polarised, 7 steps): 27 s on 16 vCPUs (AMD EPYC).", "PBEsol+U single point with band energies, 2 runs (28 atoms, 100 k-points, spin-polarised): 24 s (bands at 10 k-points) and 47 s (bands at 77 k-points) on 16 vCPUs (AMD EPYC).", "PBEsol+U DFPT Γ-point phonons, permittivity and Born charges with their ground state (28 atoms, 48 k-points, further k-points of its own for the field's response, spin-polarised): 4.5 min on 16 vCPUs (Intel Xeon).", "Together these used 22 vCPU-hours."]}}